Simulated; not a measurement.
{"formula": "Ca5SnTe6", "space_group": "C2/m", "property": "surface energy and band edges", "of": {"face": "(1 0 -1)", "termination": "Ca5SnTe6, with Ca5SnTe6 at 3.18 Å beneath it as cut"}, "method": {"name": "r²SCAN+rVV10 on a slab, with HSE06 for the band edges that are marked so", "program": "dft", "known_error": "In our tests on ten faces, ionisation energies were on average 0.4 eV off in HSE06 and 0.8 in r²SCAN, and up to 1.1 and 1.7 too low (MgO), and seven faces' affinities 0.3 and 0.4 eV off on average, and up to 0.9 and 1.2; the surface energy is untested."}, "notes": ["The cut breaks 8.2 Ca–Te (3.18 Å) and 1.6 Sn–Te (3.18 Å) bonds per nm², for the two new faces together.", "The slab is bare and stoichiometric. A learned potential (PET-OMat) chose its cut and starting positions, from which r²SCAN+rVV10 relaxed it, with its middle held. A reconstruction may have been missed.", "The values leave out spin–orbit coupling.", "The remaining notes are on the crystal's structure and ground state.", "The gap in r²SCAN+rVV10 is typically 20 to 30% too narrow, by our tests."], "structure": {"cell": {"a": 7.788, "b": 13.488, "c": 7.787, "beta": 109.47}, "sites": [["Ca", "2a", 0, 0, 0], ["Ca", "4g", 0, 0.3348, 0], ["Ca", "4h", 0, 0.1671, 0.5], ["Sn", "2d", 0, 0.5, 0.5], ["Te", "4i", 0.2492, 0, 0.7496], ["Te", "8j", 0.2495, 0.1669, 0.2494]], "relaxed_in": "r²SCAN+rVV10", "starting_structure": "a calculated one from the Alexandria database", "slab": {"atoms": 72, "thickness_A": 19.1, "surface_cell": {"a": 8.99, "b": 13.49, "gamma": 90.0}}}, "values": {"surface_energy_J_per_m2": 0.44, "ionisation_energy_eV": 4.66, "electron_affinity_eV": 2.74, "ionisation_energy_hse06_eV": 4.78, "electron_affinity_hse06_eV": 2.51, "gap_at_face_eV": 1.92, "tensile_surface_stress_averaged_over_directions_N_per_m": 0.6, "outer_atoms_move_out_from_slab_middle_A": {"Te": 0.05, "Ca": -0.12, "Sn": -0.1}}, "ground_state": {"method": "r²SCAN+rVV10", "program": "dft", "energy_above_hull_meV_per_atom": 19, "magnetic_order": "none"}, "run_times": {"this_property": ["The learned potential PET-OMat, first guess at the structure, which DFT may not use (12 atoms): 10 s on 4 vCPUs (Intel Xeon).", "The learned potential PET-OMat, screening and relaxations of candidate slabs, 3 runs (at most 128 atoms): from 43 s (1 face) to 3.5 min (17 faces) on 16 vCPUs, summing to 5.2 min.", "r²SCAN+rVV10 relaxation in a fixed cell, 6 runs (4 k-points, cell with vacuum): from 36 s (48 atoms, 4 steps) to 1.9 min (96 atoms, 5 steps) on 16 vCPUs, summing to 6.6 min.", "r²SCAN+rVV10 single point, 10 runs (cell with vacuum): from 16 s (48 atoms, 2 k-points) to 2.8 min (96 atoms, 4 k-points) on 16 vCPUs, summing to 8.6 min.", "r²SCAN+rVV10 single point, 3 runs (12 atoms): from 11 s (32 k-points) to 45 s (44 k-points) on 4 vCPUs, summing to 81 s.", "r²SCAN+rVV10 single point with band energies, 3 runs (bands at 14 k-points, cell with vacuum): from 2.7 min (72 atoms, 4 k-points) to 6.9 min (96 atoms, 4 k-points) on 16 vCPUs, summing to 13 min.", "r²SCAN+rVV10 single point with band energies (12 atoms, 3×3×3 k-mesh, bands at 1 k-point): 22 s on 4 vCPUs (Intel Xeon).", "HSE06 single point with band energies (12 atoms, 3×3×3 k-mesh, bands at 6 k-points): 19 s on 16 vCPUs (AMD EPYC).", "HSE06 single point, 3 runs (cell with vacuum): from 62 s (48 atoms, 2 k-points) to 2.5 min (60 atoms, 1 k-point) on 16 vCPUs, summing to 4.6 min.", "Together these used 10 vCPU-hours.", "These runs were for 3 cuts of its faces together."]}}